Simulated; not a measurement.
{"film": "amorphous SiOₓ with x = 1.5", "guest": "Ca", "charge": "+1", "method": "Plane-wave PAW DFT in our DFT code, at Γ, in fixed periodic cells with one added atom of the guest. Many starts were proposed by a learned potential, and r²SCAN found every structure here, with a cutoff of 330 eV, coarse grids and a held total spin. Energies are single points at those structures, with a free spin and the program's search for lower electronic states, in r²SCAN, r²SCAN+rVV10 and PBEsol at 570 eV, and in HSE06 and DD-PBE0 at 510 eV. (The cutoffs are smooth, and the program's warnings quote their upper ends, 10% higher.) Another method may prefer another site, spin or path than r²SCAN's. DD-PBE0 is PBE0 with 1/ε∞ of exact exchange, here 0.39. A full shell with a wide gap was tested for a magnetic state only in r²SCAN. There is no spin–orbit coupling, and no thermal or zero-point term. A cell's highest filled and lowest empty Kohn–Sham levels are given where they lie at the guest, shifted for its images, which can put them outside the gap.", "cells": "The film is modelled by 5 periodic cells, with no surface, which were chosen from 12 for a low energy and a wide gap. Each was built from chosen groups, with no dangling bond, by Wooten, Winer and Weaire's bond switching on our own rough springs, at a chosen 2.2 g/cm³, so its chemistry is assumed, and a deposited film has more defects. The learned potential PET-MAD-S 1.6 then relaxed each, with or without a brief anneal, and kept whichever of 60 or more local disturbances lowered it, and r²SCAN+rVV10 relaxed it to zero stress. This record uses 2 of them.", "check_against_measurements": "This film and charge haven't been checked. In the method's main check, which it missed, singly charged ions' barriers in SiO₂ and As₂Se₃ were about a quarter too low. Six looser comparisons were from 56% too low to 31% too high, and four disputed or doubtful measurements were missed by factors of 2 to 9.", "known_errors": "Cells' barriers scatter by a median 21% of their mean. A missed chain leaves a barrier too high, and a missed site too low. Searched twice as hard from another seed, 11 barriers under 2.8 eV moved by a mean of 7% (37% at worst). Higher ones are usually too high: 11 moved by a mean of 12% (39% at worst), mostly downwards. The RPA, at r²SCAN's structures, differed from 113 full shells' barriers by a mean of 4%, and VASP's r²SCAN from 14 barriers by 1%. In cells four times as large, 9 barriers at charge +1 moved by a mean of 1.4%, and 3 other saddles weren't found again. Real films have rarer and deeper traps, and other defects, than a few small cells do.", "film_alone": {"atoms_in_a_cell": {"Si": 44, "O": 66}, "density_g_per_cm3": 2.22, "r²SCAN_permittivity_at_Γ_as_a_median_of_three_cells": {"static": 4.45, "optical": 2.58}, "gap_at_Γ_eV": {"r²SCAN": 3.25, "r²SCAN+rVV10": 3.2, "PBEsol": 2.83, "HSE06": 4.02, "DD-PBE0": 5.84}}, "definitions": "A cell's barrier is the highest top on the lowest chain of hops found that takes the guest from its lowest site to a site at least 10 Å away, and counts from the lowest site. The search, in r²SCAN, pulled the guest from the low sites in many directions, ran elastic bands between some of them, converged the saddles that mattered, and relaxed to both sides of each. The other methods were run only at the first site and r²SCAN's one or two highest tops, so they can miss their own highest. It's that atom's own barrier, with no field and no other defect. The charge is the whole cell's, and the barrier has no correction for its images. The film's strain energy is that of its atoms as they stand, with the guest taken away, over the untouched film. Its lasting change compares the last site with the first, each emptied and relaxed. Two of the film's atoms count as bonded up to 0.33 Å over their covalent radii's sum, unless both are Si, Ge, B or P and they share two or more N, O or C neighbours. A bond is listed as broken or made only if their distance also changes by over 0.5 Å, and a metal's contacts with metals, Si or Ge aren't listed.", "mean_barrier_eV": {"r²SCAN": 0.83, "r²SCAN+rVV10": 0.83, "PBEsol": 0.79, "HSE06": 0.85, "DD-PBE0": 0.92}, "methods_spread_percent_of_r²SCAN's": 16, "methods_agree_on_the_cells'_order": true, "rates": {"about": "log₁₀ of the rate a second of such a move, from each method's mean barrier, with an assumed prefactor of 10¹³ a second, no field, and the film and the charge unchanged. An error of 0.2 eV is 1.5 powers of ten at 400 °C.", "100 °C": {"r²SCAN": 1.8, "r²SCAN+rVV10": 1.8, "PBEsol": 2.3, "HSE06": 1.5, "DD-PBE0": 0.6, "r²SCAN's_slowest_and_fastest_cells": [0.1, 3.4]}, "400 °C": {"r²SCAN": 6.8, "r²SCAN+rVV10": 6.8, "PBEsol": 7.1, "HSE06": 6.6, "DD-PBE0": 6.1, "r²SCAN's_slowest_and_fastest_cells": [5.9, 7.7]}}, "by_cell": {"cell 1": {"search": "192 pulls and 9 bands met 69 sites and 21 converged saddles, in 6,604 force calls, of which the last 3,972 gained little or nothing.", "barrier_eV": {"r²SCAN": 0.95, "r²SCAN+rVV10": 0.96, "PBEsol": 0.9, "HSE06": 0.94, "DD-PBE0": 1.02}, "r²SCAN": {"lowest_site": {"film's_bonds_changed": {"broken": {"Si–Si": 1, "Si–O": 1}, "made": {"Si–O": 1, "Si–Si": 1}}, "neighbours_Å": "O 2.33, O 2.35, O 2.45, O 2.74, O 2.76, O 2.83, Si 3.35", "cell's_moment_μB": 1.0, "guest's_Hirshfeld_moment_μB": 0.1, "film's_strain_energy_eV": 0.92, "atoms_within_3.6_Å_of_the_guest_xyz": "O 1.42 -1.75 -0.59; O -0.53 1.11 2.01; O -0.19 2.24 -0.98; O -0.90 -2.28 -1.22; O -2.12 -1.53 0.88; O 0.47 0.60 -2.72; Si 0.62 -2.58 -1.74; O -2.30 2.22 0.51; Si -2.20 1.40 1.93; Si 0.70 2.18 -2.38; Si 3.10 0.47 1.16; Si 3.06 -1.48 -0.23; Si -1.83 -2.89 -0.01; Si -1.34 3.24 -0.31"}, "highest_top": {"distance_from_the_lowest_site_Å": 8.5, "film's_bonds_changed_since_then": "none", "neighbours_Å": "O 2.22, O 2.29, O 2.35, O 2.50, Si 3.30", "cell's_moment_μB": 1.0, "guest's_Hirshfeld_moment_μB": 0.2, "film's_strain_energy_eV": 0.62, "atoms_within_3.6_Å_of_the_guest_xyz": "O -0.21 -2.08 -0.75; O -0.58 2.08 -0.75; O 1.90 -0.05 1.39; O 0.29 1.89 1.60; Si -0.59 -1.72 -2.35; Si 1.24 0.95 2.54; Si -0.20 3.03 0.55; O -0.03 -2.71 1.71; Si 0.62 0.05 -3.25; O -2.15 -1.14 -2.24; O 0.27 -0.01 3.33; Si -0.29 -3.39 0.25; Si -0.59 2.60 -2.34; O 3.12 -1.74 -0.21; Si 3.16 -1.10 1.27"}, "hops": [{"top_eV": 0.72, "neighbours_at_the_top_Å": "O 2.41, O 2.49, O 2.89", "next_site_eV": 0.53, "neighbours_there_Å": "O 2.39, O 2.42, O 2.46, O 2.47", "guest_moves_Å": 4.4, "film's_largest_move_Å": 0.8, "lesser_sites_passed": 1}, {"top_eV": 0.93, "neighbours_at_the_top_Å": "O 2.29, O 2.36, O 2.50", "next_site_eV": 0.44, "neighbours_there_Å": "O 2.31, O 2.33, O 2.42, O 2.67, O 2.72", "guest_moves_Å": 3.4, "film's_largest_move_Å": 0.6, "lesser_sites_passed": 1}, {"top_eV": 0.77, "neighbours_at_the_top_Å": "O 2.28, O 2.56, O 2.57, O 2.73, O 2.73", "next_site_eV": 0.66, "neighbours_there_Å": "O 2.27, O 2.64, O 2.65, O 2.69, O 2.95", "guest_moves_Å": 0.8, "film's_largest_move_Å": 0.7, "lesser_sites_passed": 1}, {"top_eV": 0.95, "neighbours_at_the_top_Å": "O 2.22, O 2.29, O 2.35, O 2.50, Si 3.30", "next_site_eV": 0.78, "neighbours_there_Å": "O 2.33, O 2.41, O 2.42, O 2.59, O 2.84, O 2.87", "guest_moves_Å": 5.5, "film's_largest_move_Å": 0.4, "lesser_sites_passed": 4}, {"top_eV": 0.91, "neighbours_at_the_top_Å": "O 2.34, O 2.47, O 2.51, O 2.61, O 2.63, O 2.77", "next_site_eV": 0.69, "neighbours_there_Å": "O 2.29, O 2.37, O 2.61, O 2.62, O 2.70, O 2.73, O 2.90", "guest_moves_Å": 1.1, "film's_largest_move_Å": 0.9, "lesser_sites_passed": 2}, {"top_eV": 0.92, "neighbours_at_the_top_Å": "O 2.28, O 2.43, O 2.64", "next_site_eV": 0.17, "neighbours_there_Å": "O 2.27, O 2.41, O 2.48, O 2.52, O 2.54", "guest_moves_Å": 3.9, "film's_largest_move_Å": 0.3, "lesser_sites_passed": 1}], "film's_bonds_changed_at_the_end": "none", "lasting_change_in_the_film_eV": 0.0}}, "cell 2": {"search": "168 pulls and 9 bands met 55 sites and 16 converged saddles, in 5,445 force calls, of which the last 3,646 gained little or nothing.", "barrier_eV": {"r²SCAN": 0.71, "r²SCAN+rVV10": 0.71, "PBEsol": 0.69, "HSE06": 0.76, "DD-PBE0": 0.82}, "r²SCAN": {"lowest_site": {"film's_bonds_changed": {"broken": {"Si–Si": 1, "Si–O": 1}, "made": {"Si–O": 1, "Si–Si": 1}}, "neighbours_Å": "O 2.40, O 2.44, O 2.45, O 2.50, O 2.52, O 2.98, Si 3.05", "cell's_moment_μB": 1.0, "guest's_Hirshfeld_moment_μB": 0.1, "film's_strain_energy_eV": 1.26, "atoms_within_3.6_Å_of_the_guest_xyz": "O 1.82 0.90 -1.28; O 1.61 0.23 1.81; O -1.90 -1.40 -0.65; O -2.26 1.04 -0.28; O 1.06 -1.44 -1.78; O 0.07 2.73 -1.18; Si -2.96 -0.39 0.08; Si -0.17 -2.50 1.73; Si 1.64 2.47 -0.85; Si 1.73 -0.16 -2.55; O 1.85 2.52 0.74; Si -1.34 -2.99 -0.34; O -2.86 -0.56 1.66; Si 1.65 -1.20 2.72; Si 0.64 -3.07 -1.61; Si 2.26 1.73 2.09"}, "highest_top": {"distance_from_the_lowest_site_Å": 9.5, "film's_bonds_changed_since_then": "none", "neighbours_Å": "O 2.26, O 2.29, O 2.43, O 3.00", "cell's_moment_μB": 1.0, "guest's_Hirshfeld_moment_μB": 0.23, "film's_strain_energy_eV": 0.63, "atoms_within_3.6_Å_of_the_guest_xyz": "O -2.14 -0.58 0.45; O 1.11 1.93 -0.54; O 1.12 -0.89 1.96; Si 2.56 -0.57 1.00; O -2.31 1.90 -0.30; Si -2.77 0.91 0.90; Si 2.61 1.62 0.21; O -1.94 1.42 2.19; Si -2.42 -2.28 0.29; Si 1.00 2.75 -1.98"}, "hops": [{"top_eV": 0.49, "neighbours_at_the_top_Å": "O 2.35, O 2.38, O 2.59, O 2.68, O 2.88, Si 3.31", "next_site_eV": 0.29, "neighbours_there_Å": "O 2.45, O 2.50, O 2.55, O 2.56, O 2.60, O 2.79, O 2.81", "guest_moves_Å": 2.4, "film's_largest_move_Å": 0.4}, {"top_eV": 0.51, "top_is": "a site with next to no barrier beside it", "neighbours_at_the_top_Å": "O 2.38, O 2.42, O 2.43, O 2.47, O 2.78", "next_site_eV": 0.06, "neighbours_there_Å": "O 2.42, O 2.48, O 2.48, O 2.50, O 2.81", "guest_moves_Å": 2.9, "film's_largest_move_Å": 0.4, "lesser_sites_passed": 1}, {"top_eV": 0.63, "neighbours_at_the_top_Å": "O 2.39, O 2.44, O 2.97", "next_site_eV": 0.52, "neighbours_there_Å": "O 2.44, O 2.51, O 2.53, O 2.55", "guest_moves_Å": 3.1, "film's_largest_move_Å": 0.4, "lesser_sites_passed": 1}, {"top_eV": 0.64, "neighbours_at_the_top_Å": "O 2.48, O 2.52, O 2.74", "next_site_eV": 0.16, "neighbours_there_Å": "O 2.40, O 2.52, O 2.60, O 2.66, O 2.85", "guest_moves_Å": 3.1, "film's_largest_move_Å": 0.5}, {"top_eV": 0.71, "neighbours_at_the_top_Å": "O 2.26, O 2.29, O 2.43, O 3.00", "next_site_eV": 0.56, "neighbours_there_Å": "O 2.33, O 2.35, O 2.37, O 2.55, O 2.63, O 2.94", "guest_moves_Å": 4.0, "film's_largest_move_Å": 0.5}], "film's_bonds_changed_at_the_end": "none", "lasting_change_in_the_film_eV": 0.0}}}, "doubts": ["Some of these results are doubtful; see the notes after them."], "notes_on_the_results": {"doubts": ["At the lowest site in cell 1, in r²SCAN+rVV10, much of the spin lies in the film, away from the guest.", "At the highest top in cell 2, in r²SCAN, r²SCAN+rVV10, PBEsol and HSE06, an electron lies in the film, away from the guest.", "At the highest top in cell 2, in DD-PBE0, much of the spin lies in the film, away from the guest."]}, "run_times": ["further relaxations at one charge, in r²SCAN at the searches' cutoff, in our DFT code, 2 runs (111 atoms): 117 to 143 s each on one H100.", "a stretch of the search for hops, in r²SCAN at the searches' cutoff, in our DFT code, 2 runs (111 atoms): 1,061 to 1,164 s each on one H100.", "bands that could complete a lower chain, in r²SCAN at the searches' cutoff, in our DFT code (111 atoms): 16 s on one H100.", "single points in r²SCAN, with the search for lower states, in our DFT code, 8 runs (110 to 111 atoms): 167 to 1,027 s each on 8 vCPUs (AMD EPYC, Intel Xeon).", "single points in r²SCAN, then r²SCAN+rVV10, then PBEsol, with the search for lower states, in our DFT code, 6 runs (111 atoms): 214 to 674 s each on 8 vCPUs (AMD EPYC, Intel Xeon).", "single points in HSE06, then DD-PBE0, with the search for lower states, in our DFT code, 6 runs (111 atoms): 24 to 45 s each on one H100.", "relaxations of the film with the guest taken out, in r²SCAN at the searches' cutoff, in our DFT code, 2 runs (110 atoms): 604 to 609 s each on 4 vCPUs (Intel Xeon)."]}